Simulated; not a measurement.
{"formula": "Na2PbMgO4", "space_group": "P2/m", "property": "refractive index and optical absorption", "method": {"name": "r²SCAN by independent particles, moved to HSE06's gap, without excitons, local fields, phonons or spin–orbit coupling", "program": "dft", "known_error": "In our tests on 54 crystals with direct gaps over 1.2 eV, it missed the refractive index measured below the gap by 3% on average, while Abbe numbers were about a quarter too high, and absorption near the edge was often only half the measured."}, "notes": ["If p, d or f levels of Pb form a band edge, spin–orbit coupling mixes them, which can brighten a weak or forbidden transition, though not one that parity forbids, and can shrink the spread between polarisations.", "The onsets share the error of HSE06's gap. In our tests on 150 semiconductors to which it gave 1 to 4 eV, HSE06 missed the measured gap by 0.3 eV on average, and was up to about 1 eV too narrow in ionic ones.", "The remaining notes are on the crystal's structure and ground state.", "The gap in r²SCAN is typically 20 to 30% too narrow, by our tests."], "structure": {"cell": {"a": 5.468, "b": 3.243, "c": 5.713, "beta": 107.91}, "sites": [["Na", "1a", 0, 0, 0], ["Na", "1e", 0.5, 0.5, 0], ["Pb", "1f", 0, 0.5, 0.5], ["Mg", "1g", 0.5, 0, 0.5], ["O", "2m", 0.2472, 0, 0.7195], ["O", "2n", 0.2645, 0.5, 0.2939]], "relaxed_in": "r²SCAN", "starting_structure": "a calculated one from the Alexandria database"}, "values": {"refractive_index_at_long_wavelengths": 1.92, "electronic_permittivity": 3.7, "refractive_index_at_589_nm": 2.0, "refractive_index_at_589_nm_by_polarisation": {"at 31° from c": 1.91, "along b": 1.99, "at 13° from a": 2.09}, "birefringence_at_long_wavelengths": 0.154, "birefringence_at_589_nm": 0.177, "abbe_number": 14, "onset_of_direct_absorption_at_1_per_μm_eV": 3.0, "onset_above_band_gap_eV": 0.27, "onset_of_direct_absorption_at_10_per_μm_eV": 3.71, "direct_absorption_at_589_nm_per_μm": 0, "efficiency_of_an_ideal_solar_cell_0.5_μm_thick_by_direct_absorption_percent": 4.3}, "ground_state": {"method": "r²SCAN", "program": "dft", "energy_above_hull_meV_per_atom": 32, "magnetic_order": "none"}, "notes_on_the_results": {"notes": ["Every transition is moved up by 0.81 eV, which makes the least direct gap 2.82 eV, as in HSE06. The band gap in HSE06 is 2.73 eV, and without phonons nothing is absorbed between the two.", "The transition across r²SCAN's least direct gap, at Γ, is forbidden or nearly so: its Kane energy 2|p|²/m is under 0.01 eV. The first transition at that point whose mean Kane energy is 1 eV or more lies 0.17 eV higher.", "Some polarisation reaches 1 per μm at 2.97 eV, and at 3.29 eV all of them do, a spread of 0.32 eV. The first polarisation lies at 51° from a and the last at 34° from c, 89° apart.", "Up to 10 eV, the mean ε₂, smoothed by 0.1 eV, has peaks of 2.4 at 5.7 eV, 3.5 at 7.4 eV and 4.2 at 8.5 eV.", "Sunlight (AM1.5G) offers 3.7 mA/cm² above the band gap of 2.73 eV, of which a film 500 nm thick on a mirror, with no reflection at its front, absorbs 1.9 by direct transitions. With only the radiative loss of a perfect absorber with that gap, a film's efficiency would be 4.3%."]}, "run_times": {"this_property": ["HSE06 single point with band energies (8 atoms, 96 k-points, bands at 2 k-points): 12 s on 16 vCPUs (Intel Xeon).", "r²SCAN single point with independent-particle optics (8 atoms, 168 k-points, 84-point k-mesh for the optics, 56 bands, k·p interpolation between the k-points): 41 s on 4 vCPUs (Intel Xeon).", "r²SCAN single point with independent-particle optics (8 atoms, 168 k-points, 1 k-point for the optics, 12 empty bands): 16 s on 4 vCPUs (Intel Xeon).", "Together these used 7.0 vCPU-minutes."]}}